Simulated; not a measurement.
{"subject": "A step of wet etching: the Si–Br bond of SiH₂(SiH₃)–Br, attacked in water by HF, with 3 further water molecules", "context": "The cluster is a free molecule that stands for one site of silicon after a halogen's etch, with no lattice to hold it. The etchant is met in dilute HF. Clusters and etchants are crossed systematically, so this needn't be a workable etch, and one step's rate isn't a film's etch rate.", "cluster_smiles": "[SiH3][SiH2:1][Br:2]", "etchant_smiles": "[FH:3]", "numbered_atoms": "1 is the centre, 2 leaves it, and 3 or an atom like it attacks. Protons on N, O, S and halogens are free to move, so the names are of the starting forms.", "total_charge": 0, "method": {"search": "A learned potential (OrbMol-v2), with a correction for the solvent that we fitted to DFT, searched at random for the complexes, intermediates and saddles, with protons passing directly or by way of the other molecules. It kept only paths on which the named etchant breaks the named bond, though a water may bind the centre too, and which leave the cluster's other bonds whole. So an attack by another of the molecules, on another bond or on a capping group may be faster. Most of that search ran on a quicker network that we taught to copy the potential, which then refined the lowest. All structures are closed shells, so no path by way of radicals, or of the solid's own electrons and holes, was searched.", "structures_and_vibrations": "B3LYP-D4 in PySCF, in a C-PCM continuum of water with SMD's radii (but at least 2 Å for metals), then converged the lowest candidates, followed each saddle downhill to both its ends by relaxations in short steps, and gave the vibrations, by differences of its forces. Its basis is def2-SVP on H to F, and def2-TZVP on heavier atoms without the main groups' f functions, with diffuse functions on N, chalcogens and halogens. Every structure, vibration and energy here is from DFT or beyond. ", "energies": "Final energies are single points by PySCF, in the def2-TZVPD basis with density fitting, in SMD's continuum of water at 25 °C, with SMD18's radii for Br and I and at least 2 Å for each metal. Elements past Kr have def2's scalar-relativistic core potentials, and there is no other relativity, no spin–orbit coupling and no counterpoise correction. The second continuum is C-PCM, with 1.2 times the van der Waals radii (1.32 Å for H, and at least 2.4 Å for metals) and no surface tensions. The values in a vacuum are on the same structures. There most ions with two or more negative charges don't bind their last electrons, which only the basis holds in. CCSD(T) is a composite estimate of its basis limit in a vacuum, with ωB97M-V's solvation energy added: Hartree–Fock in quadruple zeta, MP2's correlation extrapolated from triple and quadruple zeta (both by PySCF), and Psi4's DLPNO-CCSD(T) less its local MP2 in triple zeta, with its normal cut-offs, but for a tight one on pairs and looser ones on triples. The bases are jun-cc-pV(n+d)Z for H, B to F and Al to Cl, cc-pwCVnZ for the d block, and aug-cc-pwCVnZ less its highest diffuse shell for the heavier p block, with core potentials from Cu on. The d block's outer cores and the heavier p block's d shells are correlated, and other cores are frozen. On 14 small reactions of ours, the local approximation was 0.014 eV (0.6% of their mean size) from canonical CCSD(T) on average, and at most 0.04 eV (3%), and bound every complex a little too weakly.", "charges_and_bond_orders": "Charges, Wiberg's bond orders (both in intrinsic atomic orbitals) and frontier levels are ωB97M-V's in SMD. Atoms are numbered by their lines in that point's own structure, and angles are in degrees.", "free_energies": "A free energy adds to each method's energy the zero-point and thermal terms of a rigid rotor and harmonic oscillator, with Grimme's free-rotor entropy for soft modes, at 1 mol/L. Each state is the lowest arrangement that was found for it, with no symmetry number or entropy of conformers, so values are for one bond. Changes of conformer and of hydrogen bonds, the moves of protons away from an intermediate's centre or within the reactants' and products' complexes, and a metal's uptake of water are all taken to be fast.", "barriers_and_rates": "The barrier is the largest rise in free energy along the path, from the separate reactants, their complex, or any intermediate that is reached before that rise's top. B3LYP-D4, with estimated thermal terms, judges which minima off the path are so reached. But where such a minimum seemed deep enough to raise the barrier, and its way in lay within about 30 kJ/mol of that top, ωB97M-V at 25 °C settles it for all methods. Every method's barrier is along the path that is lowest by ωB97M-V, which needn't be its own lowest. Rates are Eyring's, with no tunnelling or recrossing. The continuum is that of pure water at 25 °C at every temperature, which is a rough stand-in for a hot or concentrated bath, and its own entropy is counted in the energy. Bringing molecules together costs a gas's entropy here, so a barrier from the separate reactants probably grows too fast with temperature, by roughly 15 kJ/mol in 100 K, and these rates give no reliable activation energy."}, "known_errors": "These calculations missed their check against measurements, in every method. On 31 measured rates of molecules in water, ωB97M-V's barriers are 13 kJ/mol (17%) off on average, which is over a hundredfold in rate. It orders 49 of 53 clearly different pairs of molecules' rates rightly, but its differences are about as far off as the measured ones are large. Against 19 etch rates of Si, Ge and their compounds, each taken as one site's barrier, it's 27 kJ/mol (30%) off, and orders only 16 of 21 clear pairs rightly, so it doesn't predict selectivities. Its 22 activation energies are 30 kJ/mol (51%) too low on average. No molecule tested an oxidation, fluoride's attack on Si, or any bond of Si or Ge but Si–O, and nothing tested HfO₂, ZrO₂, a low-k film or any III–V compound but AlN. In our own tests, three new searches in place of the one, with an earlier and less thorough way of following them up, moved 102 barriers by 4 kJ/mol (6%) on average, 13 of them by over 10, and by at most 26. Converging and vibrating the structures again in a triple-zeta basis on every atom moved 21 smaller cases' barriers by 1.2 kJ/mol (1.4%) on average, and by at most 4. The forces leave out the grid's response. Adding it, on a finer grid, moved 34 structures' free energies by 0.3 kJ/mol on average (0.4% of a typical barrier), and by at most 3.", "separate_reactants": {"about": "The zero of every level is the cluster alone at 1 mol/L, and the etchant together with its waters at 1 mol/L, each in the continuum.", "cluster": {"centre": "Si2", "centre's_charge": 0.54, "centre's_neighbours": [{"atoms": "Si2–Br3", "group": "Br, which leaves", "length_ang": 2.28, "bond_order": 0.89, "charge": -0.33, "hydrogen_bonds_accepted": 0}, {"atoms": "Si2–Si1", "group": "SiH₃", "length_ang": 2.344, "bond_order": 0.98, "charge": 0.41, "angle_from_the_leaving_atom": 107}, {"atoms": "Si2–H7", "group": "H", "length_ang": 1.482, "bond_order": 0.94, "charge": -0.12, "angle_from_the_leaving_atom": 106}, {"atoms": "Si2–H8", "group": "H", "length_ang": 1.481, "bond_order": 0.94, "charge": -0.12, "angle_from_the_leaving_atom": 106}], "highest_filled_eV": -9.959, "lowest_empty_eV": 0.653}, "etchant_with_its_waters": {"molecules": "HF + 3 H₂O", "highest_filled_eV": -11.694}}, "mechanism": "associative: the centre takes a new group, and the bond breaks afterwards", "lowest_path_found": [{"point": "the reactants' complex", "molecules": "Si₂H₅Br + HF + 3 H₂O", "free_energy_at_25_C_kJ_per_mol": {"ωB97M-V": 29.3, "PBE0-D3(BJ)": 31.7, "r²SCAN-D4": 30.4, "LC-ωPBE-D3(BJ)": 31.9, "CCSD(T)": 34.6, "ωB97M-V in C-PCM": 29.2}, "energy_without_thermal_terms_by_ωB97M-V_kJ_per_mol": -20.9, "centre": "Si2", "centre's_charge": 0.56, "centre's_neighbours": [{"atoms": "Si2–Br3", "group": "Br, which leaves", "length_ang": 2.357, "bond_order": 0.76, "charge": -0.42, "hydrogen_bonds_accepted": 0}, {"atoms": "Si2–Si1", "group": "SiH₃", "length_ang": 2.341, "bond_order": 0.99, "charge": 0.4, "angle_from_the_leaving_atom": 99}, {"atoms": "Si2–H11", "group": "H", "length_ang": 1.474, "bond_order": 0.94, "charge": -0.13, "angle_from_the_leaving_atom": 100}, {"atoms": "Si2–H12", "group": "H", "length_ang": 1.475, "bond_order": 0.94, "charge": -0.13, "angle_from_the_leaving_atom": 100}]}, {"point": "saddle 1", "what": "Between the two ends of its descents, Si2–F4 forms, H13 moves from F4 to O5 and H14 moves from O5 to O6.", "unstable_mode_per_cm": "92i", "that_mode_mostly_changes": ["Si2–F4", "O5–H13", "F4–H13"], "free_energy_at_25_C_kJ_per_mol": {"ωB97M-V": 26.9, "PBE0-D3(BJ)": 27.9, "r²SCAN-D4": 23.1, "LC-ωPBE-D3(BJ)": 28.1, "CCSD(T)": 36.2, "ωB97M-V in C-PCM": 33.6}, "energy_without_thermal_terms_by_ωB97M-V_kJ_per_mol": -19.7, "note": "By ωB97M-V, with the thermal terms, it lies under a neighbouring minimum, and so is no barrier from that side.", "centre": "Si2", "centre's_charge": 0.56, "centre's_neighbours": [{"atoms": "Si2–Br3", "group": "Br, which leaves", "length_ang": 2.339, "bond_order": 0.79, "charge": -0.41, "hydrogen_bonds_accepted": 0}, {"atoms": "Si2–Si1", "group": "SiH₃", "length_ang": 2.344, "bond_order": 0.98, "charge": 0.4, "angle_from_the_leaving_atom": 105}, {"atoms": "Si2–F4", "group": "F", "length_ang": 2.488, "bond_order": 0.1, "charge": -0.58, "hydrogen_bonds_accepted": 2, "angle_from_the_leaving_atom": 178}, {"atoms": "Si2–H11", "group": "H", "length_ang": 1.475, "bond_order": 0.94, "charge": -0.13, "angle_from_the_leaving_atom": 101}, {"atoms": "Si2–H12", "group": "H", "length_ang": 1.476, "bond_order": 0.94, "charge": -0.13, "angle_from_the_leaving_atom": 101}], "other_changing_bonds": [{"atoms": "F4–H13", "length_ang": 1.152, "bond_order": 0.4}, {"atoms": "O5–H13", "length_ang": 1.199, "bond_order": 0.43}]}, {"point": "intermediate 1", "what": "an adduct", "molecules": "Si₂H₅BrF⁻ + H₃O⁺ + 2 H₂O", "free_energy_at_25_C_kJ_per_mol": {"ωB97M-V": -1.7, "PBE0-D3(BJ)": 4.0, "r²SCAN-D4": 1.4, "LC-ωPBE-D3(BJ)": 4.1, "CCSD(T)": 10.0, "ωB97M-V in C-PCM": 6.1}, "energy_without_thermal_terms_by_ωB97M-V_kJ_per_mol": -58.8, "centre": "Si2", "centre's_charge": 0.78, "centre's_neighbours": [{"atoms": "Si2–Br3", "group": "Br, which leaves", "length_ang": 2.848, "bond_order": 0.32, "charge": -0.74, "hydrogen_bonds_accepted": 0}, {"atoms": "Si2–Si1", "group": "SiH₃", "length_ang": 2.339, "bond_order": 0.98, "charge": 0.36, "angle_from_the_leaving_atom": 81}, {"atoms": "Si2–F4", "group": "F", "length_ang": 1.73, "bond_order": 0.45, "charge": -0.61, "hydrogen_bonds_accepted": 1, "angle_from_the_leaving_atom": 179}, {"atoms": "Si2–H11", "group": "H", "length_ang": 1.475, "bond_order": 0.93, "charge": -0.15, "angle_from_the_leaving_atom": 82}, {"atoms": "Si2–H12", "group": "H", "length_ang": 1.476, "bond_order": 0.93, "charge": -0.16, "angle_from_the_leaving_atom": 82}]}, {"point": "held point 1", "what": "No clearly lower saddle was found for this part, in which Si2–Br3 breaks. So B3LYP-D4 held that bond at a series of lengths, and relaxed each structure from its neighbour, starting from an arrangement that the learned potential had searched for. All of that scan lies under a minimum with the bond whole, in another arrangement, so this is that minimum, with the bond held. Any barrier between the two arrangements isn't counted.", "scan's_lengths_ang": [2.86, 2.86, 3.02], "scan's_B3LYP-D4_energies_above_a_minimum_with_the_bond_whole_kJ_per_mol": [-9.0, -9.1, -12.8], "free_energy_at_25_C_kJ_per_mol": {"ωB97M-V": -0.9, "PBE0-D3(BJ)": 4.7, "r²SCAN-D4": 2.1, "LC-ωPBE-D3(BJ)": 4.9, "CCSD(T)": 10.7, "ωB97M-V in C-PCM": 6.9}, "energy_without_thermal_terms_by_ωB97M-V_kJ_per_mol": -58.8, "centre": "Si2", "centre's_charge": 0.78, "centre's_neighbours": [{"atoms": "Si2–Br3", "group": "Br, which leaves", "length_ang": 2.848, "bond_order": 0.32, "charge": -0.74, "hydrogen_bonds_accepted": 0}, {"atoms": "Si2–Si1", "group": "SiH₃", "length_ang": 2.339, "bond_order": 0.98, "charge": 0.36, "angle_from_the_leaving_atom": 81}, {"atoms": "Si2–F4", "group": "F", "length_ang": 1.73, "bond_order": 0.45, "charge": -0.61, "hydrogen_bonds_accepted": 1, "angle_from_the_leaving_atom": 179}, {"atoms": "Si2–H11", "group": "H", "length_ang": 1.475, "bond_order": 0.93, "charge": -0.15, "angle_from_the_leaving_atom": 82}, {"atoms": "Si2–H12", "group": "H", "length_ang": 1.476, "bond_order": 0.93, "charge": -0.16, "angle_from_the_leaving_atom": 82}]}, {"point": "the products' complex", "molecules": "Si₂H₅F + Br⁻ + H₃O⁺ + 2 H₂O", "free_energy_at_25_C_kJ_per_mol": {"ωB97M-V": -19.7, "PBE0-D3(BJ)": -15.5, "r²SCAN-D4": -20.7, "LC-ωPBE-D3(BJ)": -14.7, "CCSD(T)": -8.1, "ωB97M-V in C-PCM": -13.5}, "energy_without_thermal_terms_by_ωB97M-V_kJ_per_mol": -75.3, "centre": "Si2", "centre's_charge": 0.87, "centre's_neighbours": [{"atoms": "Si2–Br3", "group": "Br, which leaves", "length_ang": 3.241, "bond_order": 0.14, "charge": -0.71, "hydrogen_bonds_accepted": 2}, {"atoms": "Si2–Si1", "group": "SiH₃", "length_ang": 2.348, "bond_order": 0.98, "charge": 0.36}, {"atoms": "Si2–F4", "group": "F", "length_ang": 1.661, "bond_order": 0.55, "charge": -0.62, "hydrogen_bonds_accepted": 0}, {"atoms": "Si2–H11", "group": "H", "length_ang": 1.477, "bond_order": 0.92, "charge": -0.17}, {"atoms": "Si2–H12", "group": "H", "length_ang": 1.478, "bond_order": 0.92, "charge": -0.16}]}], "barrier": {"at_25_C_kJ_per_mol": {"ωB97M-V": 29.3, "PBE0-D3(BJ)": 31.7, "r²SCAN-D4": 30.4, "LC-ωPBE-D3(BJ)": 31.9, "CCSD(T)": 36.2, "ωB97M-V in C-PCM": 33.6}, "range_over_the_methods_kJ_per_mol": 6.9, "that_range_as_percent_of_ωB97M-V's_barrier": 24, "by_ωB97M-V_it_runs": "from the separate reactants to the reactants' complex", "its_parts_by_ωB97M-V_kJ_per_mol": {"energy_in_a_vacuum": -11.9, "the_continuum": -9.1, "zero_point_energy": 6.8, "thermal_enthalpy": 3.7, "minus_T_times_entropy": 39.7}, "the_same_rise_by_the_structures'_B3LYP-D4_kJ_per_mol": 32.4}, "rates": [{"celsius": 25, "barrier_by_ωB97M-V_kJ_per_mol": 29.3, "log10_of_the_rate_per_second_with_1_mol_per_L_of_etchant": {"ωB97M-V": 7.7, "PBE0-D3(BJ)": 7.2, "r²SCAN-D4": 7.5, "LC-ωPBE-D3(BJ)": 7.2, "CCSD(T)": 6.5, "ωB97M-V in C-PCM": 6.9}}, {"celsius": 80, "barrier_by_ωB97M-V_kJ_per_mol": 37.5, "log10_of_the_rate_per_second_with_1_mol_per_L_of_etchant": {"ωB97M-V": 7.3, "PBE0-D3(BJ)": 7.0, "r²SCAN-D4": 7.1, "LC-ωPBE-D3(BJ)": 6.9, "CCSD(T)": 6.2, "ωB97M-V in C-PCM": 6.6}}], "another_path": {"mechanism": "direct: no adduct of the new group was found to lie on the path", "points": ["the reactants' complex", {"point": "saddle 2", "what": "Between the two ends of its descents, Si2–F4 forms, Si2–Br3 breaks, H13 moves from F4 to O5 and H15 moves from O5 to O7.", "unstable_mode_per_cm": "134i", "that_mode_mostly_changes": ["Si2–F4", "O5–H13", "F4–H13"], "free_energy_at_25_C_kJ_per_mol": {"ωB97M-V": 29.3, "PBE0-D3(BJ)": 31.8, "r²SCAN-D4": 28.8, "LC-ωPBE-D3(BJ)": 29.8, "CCSD(T)": 40.1, "ωB97M-V in C-PCM": 32.1}, "energy_without_thermal_terms_by_ωB97M-V_kJ_per_mol": -18.6, "centre": "Si2", "centre's_charge": 0.57, "centre's_neighbours": [{"atoms": "Si2–Br3", "group": "Br, which leaves", "length_ang": 2.379, "bond_order": 0.73, "charge": -0.42, "hydrogen_bonds_accepted": 1}, {"atoms": "Si2–Si1", "group": "SiH₃", "length_ang": 2.343, "bond_order": 0.98, "charge": 0.4, "angle_from_the_leaving_atom": 102}, {"atoms": "Si2–F4", "group": "FH", "length_ang": 2.344, "bond_order": 0.14, "charge": -0.57, "hydrogen_bonds_accepted": 0, "angle_from_the_leaving_atom": 178}, {"atoms": "Si2–H11", "group": "H", "length_ang": 1.472, "bond_order": 0.94, "charge": -0.13, "angle_from_the_leaving_atom": 98}, {"atoms": "Si2–H12", "group": "H", "length_ang": 1.474, "bond_order": 0.94, "charge": -0.12, "angle_from_the_leaving_atom": 99}], "other_changing_bonds": [{"atoms": "F4–H13", "length_ang": 1.105, "bond_order": 0.44}, {"atoms": "O5–H13", "length_ang": 1.252, "bond_order": 0.38}]}, "the products' complex"], "barrier_at_25_C_kJ_per_mol": {"ωB97M-V": 29.3, "PBE0-D3(BJ)": 31.8, "r²SCAN-D4": 30.4, "LC-ωPBE-D3(BJ)": 31.9, "CCSD(T)": 40.1, "ωB97M-V in C-PCM": 32.1}}, "net_reaction": {"about": "That bond's reaction with the neutral reagent, between separate molecules in the continuum with no explicit water, each at 1 mol/L but for water, which is pure. Against eight measured equilibria, ωB97M-V's net reactions are 28 kJ/mol (109%) too favourable for the four in which HF replaces a borate's OH, and 6 (47%) off on average for the rest. Against the NBS tables (Wagman et al., J. Phys. Chem. Ref. Data 11, Suppl. 2, 1982), ωB97M-V in SMD hydrates a lone HF 14 kJ/mol (43%) too weakly, and a water 4 kJ/mol (16%) too strongly, which by itself makes the side with HF too high.", "smiles": "F + [SiH3][SiH2]Br >> Br + F[SiH2][SiH3]", "free_energy_at_25_C_kJ_per_mol": {"ωB97M-V": -20.3, "PBE0-D3(BJ)": -10.6, "r²SCAN-D4": -21.5, "LC-ωPBE-D3(BJ)": -16.7, "CCSD(T)": -17.6, "ωB97M-V in C-PCM": -24.1}, "energy_without_thermal_terms_by_ωB97M-V_kJ_per_mol": -14.0}, "starts_in_the_search": 10866, "doubts": ["Some of these results are doubtful; see the notes after them."], "series": ["Si–Br, with H or SiH₃ on the centre, in which what changes is the number of SiH₃ groups on the centre", "SiH₂(SiH₃)–Br with each etchant"], "structures_ang": {"the separate cluster": ["Si 1.222 0.117 -0.001", "Si -1.102 -0.090 0.229", "Br -1.976 -0.314 -1.864", "H 1.846 0.265 1.340", "H 1.752 -1.099 -0.667", "H 1.522 1.313 -0.827", "H -1.748 1.109 0.814", "H -1.514 -1.301 0.976"], "the reactants' complex": ["Si 0.173 2.232 1.695", "Si 1.566 0.450 1.093", "Br 3.652 1.544 1.188", "F -0.002 -2.963 -0.750", "O -1.479 0.485 -1.445", "O -0.592 -0.809 0.832", "O -0.452 -1.641 -2.716", "H 0.234 3.255 0.619", "H -1.239 1.825 1.902", "H 0.696 2.830 2.951", "H 1.573 0.007 -0.313", "H 1.784 -0.628 2.075", "H -0.164 -2.421 -1.608", "H -1.327 0.097 -0.552", "H -2.441 0.581 -1.524", "H -0.407 -1.685 0.428", "H -1.095 -0.986 1.642", "H 0.365 -1.375 -3.169", "H -0.848 -0.800 -2.350"], "saddle 1": ["Si 1.125 -1.546 0.878", "Si 2.451 0.386 0.949", "Br 4.539 -0.355 1.699", "F 0.252 1.263 0.184", "O -0.334 0.859 -2.054", "O -2.651 -0.210 -1.564", "O -2.259 0.539 1.039", "H 0.561 -1.722 -0.484", "H 1.928 -2.748 1.222", "H 0.012 -1.422 1.853", "H 2.119 1.383 1.984", "H 2.813 0.985 -0.350", "H 0.004 1.071 -0.924", "H -1.249 0.421 -1.979", "H 0.263 0.200 -2.447", "H -3.408 0.266 -1.940", "H -2.647 0.015 -0.598", "H -1.333 0.822 0.877", "H -2.185 -0.207 1.654"], "intermediate 1": ["Si -1.104 1.603 0.235", "Si -2.072 -0.286 -0.750", "Br -4.306 0.631 0.759", "F -0.730 -0.878 -1.668", "O 1.539 -1.392 -0.447", "O 3.070 0.625 -0.734", "O 0.745 -1.430 1.981", "H -1.077 1.475 1.714", "H 0.310 1.768 -0.218", "H -1.830 2.842 -0.140", "H -3.008 -0.109 -1.876", "H -2.275 -1.487 0.082", "H 0.720 -1.236 -0.990", "H 2.160 -0.577 -0.582", "H 1.234 -1.403 0.540", "H 3.507 0.646 -1.602", "H 2.524 1.429 -0.706", "H -0.196 -1.673 2.017", "H 0.789 -0.548 2.386"], "held point 1": ["Si -1.104 1.603 0.235", "Si -2.072 -0.286 -0.750", "Br -4.306 0.631 0.759", "F -0.730 -0.878 -1.668", "O 1.539 -1.392 -0.447", "O 3.070 0.625 -0.734", "O 0.745 -1.430 1.981", "H -1.077 1.475 1.714", "H 0.310 1.768 -0.218", "H -1.830 2.842 -0.140", "H -3.008 -0.109 -1.876", "H -2.275 -1.487 0.082", "H 0.720 -1.236 -0.990", "H 2.160 -0.577 -0.582", "H 1.234 -1.403 0.540", "H 3.507 0.646 -1.602", "H 2.524 1.429 -0.706", "H -0.196 -1.673 2.017", "H 0.789 -0.548 2.386"], "the products' complex": ["Si 1.630 -2.451 -0.206", "Si 0.727 -0.871 -1.690", "Br -1.713 -1.449 0.363", "F 1.940 -0.544 -2.778", "O -0.429 2.628 0.866", "O 0.120 0.565 2.194", "O -2.242 1.657 -0.583", "H 0.879 -3.730 -0.242", "H 1.663 -1.930 1.184", "H 3.037 -2.740 -0.610", "H 0.440 0.452 -1.100", "H -0.373 -1.355 -2.550", "H -0.397 -0.133 1.720", "H -1.195 2.282 0.235", "H 0.323 2.894 0.306", "H 1.048 0.285 2.125", "H -0.129 1.794 1.435", "H -3.129 1.949 -0.314", "H -2.200 0.695 -0.357"], "saddle 2": ["Si -0.732 -0.347 -1.859", "Si -1.216 -1.459 0.146", "Br -3.391 -0.650 0.671", "F 0.945 -2.257 -0.283", "O 2.551 -0.659 0.365", "O -1.228 2.154 0.830", "O 1.305 1.320 1.542", "H 0.523 0.433 -1.722", "H -1.832 0.574 -2.239", "H -0.559 -1.355 -2.937", "H -0.536 -1.038 1.382", "H -1.510 -2.901 0.068", "H 1.708 -1.513 0.011", "H 3.007 -0.318 -0.422", "H 2.071 0.130 0.780", "H -1.994 1.556 0.885", "H -1.329 2.606 -0.022", "H 0.403 1.582 1.236", "H 1.816 2.144 1.569"]}, "notes_on_the_results": {"doubts": ["The highest point of the climb is the reactants' complex, and no saddle, so the barrier is only a rough one."]}, "run_times": ["search by a learned potential (OrbMol-v2) plus a model of solvation, 4 runs (11 to 19 atoms): 125 to 1,144 s each on 16 vCPUs (AMD EPYC).", "convergence of saddles, with the descents to their ends, by B3LYP-D4 in C-PCM water, in PySCF, 3 runs (19 atoms): 217 to 366 s each on 8 vCPUs (AMD EPYC).", "relaxation of the lowest candidates by B3LYP-D4 in C-PCM water, in PySCF, 3 runs (19 atoms): 193 to 253 s each on 8 vCPUs (AMD EPYC).", "vibrations by B3LYP-D4 in C-PCM water, in PySCF, 6 runs (19 atoms): 291 to 357 s each on 16 vCPUs (AMD EPYC, Intel Xeon).", "def2-TZVPD single points in PySCF, in four functionals in SMD water, and in ωB97M-V also in C-PCM and a vacuum, 12 runs (2 to 19 atoms): 11 to 446 s each on 4 vCPUs (AMD EPYC, Intel Xeon).", "relaxed scan of a bond by B3LYP-D4 in C-PCM water, in PySCF (19 atoms): 88 s on 8 vCPUs (Intel Xeon).", "search by a learned potential (OrbMol-v2) plus a model of solvation, 4 runs (2 to 8 atoms): 11 to 25 s each on 4 vCPUs (AMD EPYC, Intel Xeon).", "relaxation of the lowest candidates by B3LYP-D4 in C-PCM water, in PySCF, 9 runs (2 to 11 atoms): 12 to 117 s each on 4 vCPUs (AMD EPYC, Intel Xeon).", "vibrations by B3LYP-D4 in C-PCM water, in PySCF, 6 runs (2 to 11 atoms): 7 to 113 s each on 4 vCPUs (AMD EPYC, Intel Xeon)."]}